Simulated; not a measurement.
{"formula": "C14H9CuN6S", "space_group": "P-1", "property": "band gap under pressure", "method": {"name": "r²SCAN+rVV10, from cells of slightly less and more volume with the shape and atoms relaxed, at 0 K", "program": "dft", "known_error": "In our tests of r²SCAN on nine mostly stiff crystals without moments, the gap's dE/d ln V was on average 1.0 eV from the measured one and its dE/dP 7 meV per GPa, though a soft crystal's error per GPa can be many times that."}, "notes": ["Its molecules, chains or layers are only weakly bound to one another, so the modulus, and any slope per GPa, is rough.", "The remaining notes are on the crystal's structure and ground state.", "r²SCAN+rVV10 puts Cu's and Ag's filled d levels too high, so such a compound's gap is typically 0.6 to 1.1 eV too narrow, and can close."], "caution": "Some of these results are doubtful; see the notes after them.", "values": {"gap_slope_with_pressure_meV_per_GPa": -7.3, "gap_slope_with_log_volume_eV": 0.1, "least_direct_gap_slope_with_log_volume_eV": 0.1, "hydrostatic_bulk_modulus_GPa": 13.9}, "structure": {"cell": {"a": 5.629, "b": 8.407, "c": 13.746, "alpha": 84.65, "beta": 83.71, "gamma": 85.66}, "sites": [["Cu", "2i", 0.1018, 0.3456, 0.004], ["C", "2i", 0.0156, 0.9584, 0.8866], ["C", "2i", 0.1266, 0.8248, 0.3718], ["C", "2i", 0.1541, 0.0654, 0.8275], ["C", "2i", 0.1747, 0.7465, 0.6334], ["C", "2i", 0.2523, 0.5875, 0.6543], ["C", "2i", 0.3094, 0.7546, 0.8671], ["C", "2i", 0.3665, 0.35, 0.4299], ["C", "2i", 0.3806, 0.0134, 0.7863], ["C", "2i", 0.389, 0.6201, 0.0843], ["C", "2i", 0.4192, 0.6291, 0.3552], ["C", "2i", 0.4601, 0.8544, 0.8082], ["C", "2i", 0.4614, 0.1938, 0.4468], ["C", "2i", 0.4717, 0.8762, 0.2798], ["C", "2i", 0.4879, 0.5379, 0.6229], ["N", "2i", 0.0896, 0.8041, 0.9065], ["N", "2i", 0.1956, 0.6718, 0.3925], ["N", "2i", 0.2545, 0.9324, 0.3163], ["N", "2i", 0.3135, 0.8554, 0.5842], ["N", "2i", 0.4225, 0.3338, 0.9449], ["N", "2i", 0.4363, 0.273, 0.701], ["H", "2i", -0.0063, 0.7902, 0.6582], ["H", "2i", 0.051, 0.1329, 0.5981], ["H", "2i", 0.0867, 0.1881, 0.8129], ["H", "2i", 0.1621, 1.0046, 0.081], ["H", "2i", 0.1327, 0.5034, 0.6939], ["H", "2i", 0.1842, 0.3848, 0.4578], ["H", "2i", 0.3632, 0.6296, 0.8835], ["H", "2i", 0.353, 0.1029, 0.487], ["H", "2i", 0.3656, 0.1923, 0.2218], ["S", "2i", 0.1277, 0.5497, 0.1227]], "relaxed_in": "r²SCAN+rVV10", "starting_structure": "a measured one from the Crystallography Open Database"}, "ground_state": {"method": "r²SCAN+rVV10", "program": "dft", "energy_above_hull_meV_per_atom": 238, "band_gap_eV": 0.68, "magnetic_order": "none"}, "notes_on_the_results": {"notes": ["With 2% less and more volume (steps of 0.02 in ln V), and the shape and atoms relaxed, the pressure changes by +0.30 and −0.25 GPa, which is a bulk modulus of 13.9 GPa. Each 1% of volume changes a by 0.20%, b by 0.16% and c by 0.67%, and the angles too.", "The r²SCAN+rVV10 gap changes by −1 meV when squeezed and by +3 meV when stretched, so dE/d ln V is 0.10 eV and dE/dP is −7.3 meV per GPa. The two sides differ, so that slope is rough.", "The gap stays direct, so the least direct gap has nearly the same slope.", "A slope of under 1 eV in the volume is within the method's error, so even its sign is unsure."]}, "run_times": {"this_property": ["r²SCAN+rVV10 relaxation in a fixed cell, 11 runs (62 atoms, 72 k-points): from 36 s (1 step) to 2.1 min (9 steps) on 16 vCPUs (AMD EPYC), summing to 16 min.", "r²SCAN+rVV10 single point with band energies, 3 runs (62 atoms, 40 k-points, bands at 46 k-points): 26 to 36 s each on 16 vCPUs (AMD EPYC), summing to 97 s.", "Together these used 4.8 vCPU-hours."]}}